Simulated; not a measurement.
{"formula": "BaY2CuO5", "space_group": "Pnma", "property": "relaxed structure and ground state", "method": {"name": "revPBE", "program": "dft", "in_general": "The crystal is relaxed with density functional theory in a plane-wave PAW code, using revPBE, a GGA functional, with spin. DFT starts from a learned potential's guess (PET-MAD or PET-OMat) where that lies near the starting structure, and from the starting structure too where the guess goes far. A few collinear magnetic orders are tried wherever a moment survives, and the relaxation keeps the starting symmetry unless such an order lowers it. All this is at 0 K, for perfectly ordered crystals, without zero-point energy, spin–orbit coupling, a Hubbard U or long-range dispersion forces."}, "values": {"volume_Å3_per_atom": 14.35, "density_g_per_cm3": 5.9, "formation_energy_eV_per_atom": -2.533, "band_gap_eV": 0.88, "least_direct_gap_eV": 0.89, "magnetic_order": "antiferromagnetic", "net_spin_moment_μB_per_formula_unit": 0.0, "largest_atomic_spin_moment_μB": 0.55}, "structure": {"cell": {"a": 12.311, "b": 5.733, "c": 7.319}, "sites": [["Ba", "4c", 0.0951, 0.25, 0.0663], ["Y", "4c", 0.2141, 0.25, 0.6111], ["Y", "4c", 0.4267, 0.25, 0.8953], ["Cu", "4c", 0.3384, 0.25, 0.2779], ["O", "4c", 0.402, 0.25, 0.5856], ["O", "8d", 0.0693, 0.5056, 0.6584], ["O", "8d", 0.2287, 0.0039, 0.354]], "relaxed_in": "revPBE", "starting_structure": "a measured one from the Crystallography Open Database", "before_relaxation": {"space_group": "Pnma", "cell": {"a": 12.179, "b": 5.659, "c": 7.132}, "sites": [["Ba", "4c", 0.0952, 0.25, 0.0698], ["Y", "4c", 0.2118, 0.25, 0.6163], ["Y", "4c", 0.4261, 0.25, 0.8958], ["Cu", "4c", 0.3406, 0.25, 0.2873], ["O", "4c", 0.3996, 0.25, 0.5801], ["O", "8d", 0.0675, 0.5072, 0.6655], ["O", "8d", 0.2276, 0.0044, 0.3562]]}}, "measured": ["Measured at 293 K: a = 12.179 Å, b = 5.659 Å and c = 7.132 Å (Hsu et al., Acta Crystallographica B, 1996; COD 2101545). The relaxed volume is 5.1% larger. In the measured cell, the relaxed fractional coordinates put every atom within 0.08 Å of its measured place."], "notes_on_the_results": {"notes": ["Relaxed BaY₂CuO₅: space group Pnma, 36 atoms in the primitive cell, 14.35 Å³ per atom, 5.90 g/cm³", "Neighbours: Ba has 11 O at 2.62 to 3.34 Å. Y1 has 7 O at 2.32 to 2.40 Å. Y2 has 7 O at 2.29 to 2.42 Å and 1 Cu at 3.00 Å. Cu has 5 O (2 at 2.00, 2 at 2.03 and 1 at 2.38 Å) and 2 Y at 2.88 and 3.00 Å [CuO₅ square pyramid]. O1 has 2 Y at 2.29 and 2.32 Å, 1 Cu at 2.38 Å and 3 Ba (1 at 2.62 and 2 at 2.87 Å). O2 and O3 have 1 Cu at 2.00 to 2.03 Å, 3 Y at 2.32 to 2.42 Å and 2 Ba at 3.02 to 3.34 Å. The shortest Y–Y distance is 3.34 Å, Ba–Cu 3.36 Å, Ba–Y 3.64 Å and Ba–Ba 3.83 Å.", "Formation energy: −2.533 eV per atom, from bcc Ba (space group Im-3m), hcp Y (space group P6_3/mmc), fcc Cu (space group Fm-3m) and O₂ molecules.", "Magnetism: antiferromagnetic, with no net moment. Spins are opposed in half of the Cu–Cu pairs at 5.13 Å and in all at 5.73 Å. The spins form alternating (011) layers, 4.5 Å apart. The moments within atomic spheres, whose radii are about 0.4 of each atom's shortest bond and so grow with it, are Cu ±0.55, O2 ±0.09, O3 ±0.10 μB.", "This is the lowest state found from 14 collinear starts. On the structure relaxed from parallel spins, rougher runs with fewer k-points give the states these energies in meV per Cu, by the share of Cu–Cu pairs that are opposed: this order (half at 5.13 Å, half at 5.88 Å, none at 6.17 Å and all at 7.32 Å), −16.1; half at 5.13 Å, half at 5.88 Å, none at 6.17 Å and none at 7.32 Å, −16.0; none at 5.13 Å, all at 5.88 Å, all at 6.17 Å and none at 7.32 Å, −12.3; half at 5.13 Å, half at 5.88 Å, half at 6.17 Å and all at 7.32 Å, −11.5; all at 5.13 Å, none at 5.88 Å, all at 6.17 Å and none at 7.32 Å, −9.8; parallel, 0. With the full k-points, and relaxed only where that promised a gain, this state lies 16.5 meV per Cu below parallel spins. Relaxing this order promised next to no gain, so its structure is the one to which the parallel start relaxed. The list leaves out further states, from −11.5 up.", "Band gap (revPBE): 0.88 eV, indirect. The least direct gap is 0.89 eV. That is in the zone of the magnetic cell, which is twice as large as the crystal's primitive cell and folds its bands."]}, "run_times": {"this_calculation": ["The learned potential PET-MAD, first guess at the structure, which DFT may not use (36 atoms): 17 s on 4 vCPUs (AMD EPYC).", "revPBE single point, 9 runs (36 atoms): from 20 s (24 k-points, light settings) to 68 s (24 k-points, spin-polarised, light settings) on 4 vCPUs, summing to 7.2 min.", "revPBE single point, 14 runs (spin-polarised): from 7 s (36 atoms, 24 k-points, light settings) to 94 s (72 atoms, 12 k-points, light settings) on 16 vCPUs, summing to 8.1 min.", "revPBE relaxation (36 atoms, 40 k-points, spin-polarised, 6 steps): 36 s on 16 vCPUs (Intel Xeon).", "revPBE single point with band energies, 3 runs (72 atoms, 45 k-points, spin-polarised): from 64 s (bands at 10 k-points) to 2.2 min (bands at 48 k-points) on 16 vCPUs, summing to 4.6 min.", "Together these used 4.0 vCPU-hours."]}}